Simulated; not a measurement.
{"step": "Ru(Me-amd)(CO)2* → Ru(CO)2* + Me-amd*", "abbreviations": {"Me-amd": "N,N'-dimethylacetamidinate, C4H9N2"}, "face": "RuAl(110)", "about": "Part of a network of reactions for the thermal atomic layer deposition of RuAl on itself. The slab was cut from the crystal at rev-vdW-DF2's lattice (a = 2.993 Å), and is 6.3 Å thick, with its lowest 50% of atoms held and Al and Ru outermost. In rev-vdW-DF2 its surface energy is 42% above that of the lowest face that was tried, (100), at chemical potentials midway between those of the film's equilibria with its two neighbouring solids. In rev-vdW-DF2's tests of this slab with Cl, CO and an adatom, a finer k-mesh than the energies' moved an energy of adsorption by up to 0.007 eV (0.4%), a wider cell (where the site was the same) by 0.01 eV (0.6%), and more held layers by 0.05 eV (2.7%), where the percentages are of those energies' mean size. The clean slab has no moment in rev-vdW-DF2, but r²SCAN+rVV10 has a magnetic state that is 1 meV an atom lower, which isn't used.", "method": "Plane-wave PAW DFT in our DFT code. rev-vdW-DF2 made the structures and vibrations, from starts that learned potentials proposed, and r²SCAN+rVV10, optB88-vdW and RPBE are single points on those structures. optB88-vdW is close kin to rev-vdW-DF2, so their agreement shows little, and RPBE has no dispersion, so it binds large fragments too weakly. A star marks what is adsorbed. Each fragment is alone in its cell on a clean face, where a film that grows is crowded and rough. Energies are electronic, with no zero-point energy unless they say so. The slab is Al56Ru56, with its lowest 56 atoms held, in a cell of 1.77 nm² by 25 Å, with a dipole correction. Its k-mesh is 2×2 shifted for structures and 3×3 shifted for energies, which are extrapolated from a Gaussian smearing of 0.2 eV. Each energy had a search for lower electronic states. rev-vdW-DF2's also tested for a magnet, and the other methods have spin only where it found one. Wavenumbers are with the slab held still, so by the reduced mass the stretch of a bond to one of its atoms is too low, by up to about half where that atom is much the lighter. Reactants and products are each at their lowest found, and apart, from runs that aren't among those timed here. Atoms count as bonded within 1.22 times the sum of their covalent radii plus 0.1 Å, and hollows of different stacking aren't told apart.", "search": "The learned potential PET-MAD began 32 scans, and refined the lowest, which it also tried at 24 other places. Another learned potential climbed from 32 copies of the lowest tops. DFT tried 2 of the lowest paths, and a lower one may exist. Moves between sites and conformers are taken to be faster than the step. One calculator jumped between all these structures, which is the likely cause of any warning on its trajectory's energy.", "known_errors": ["Against 15 barriers of small molecules on Ru, Rh, Ir and NiAl, derived from measurements (three are those of functionals that match molecular beams, one of them RPBE), the mean absolute error was 0.41 eV (46% of the mean size) in rev-vdW-DF2, 0.50 (55%) in r²SCAN+rVV10, 0.35 (39%) in optB88-vdW and 0.16 (18%) in RPBE. On average rev-vdW-DF2 put the 7 from the gas 0.56 eV (77%) too low, the 5 splittings on the surface 0.29 eV (31%) too low and the 3 recombinations 0.28 eV (22%) too high. In rev-vdW-DF2, 29 differences between them of over 0.2 eV (0.87 on average) were 58% off, and 86% had the right sign. So rev-vdW-DF2 missed our pass mark (0.2 eV and 25%, with differences under 50% off and 85% right in sign). RPBE met it. Trends between faces are barely tested. No measured case had a halogen, a precursor or a large ligand, or was on Mo or a silicide.", "In all 26 whole reactions that were checked against tabulated enthalpies (of metal halides, carbonyls and RuO₄), all four methods put the way from the gaseous precursor to the film too far uphill, by a mean 1.6 to 1.9 eV a molecule (47% to 57% of the mean size). Their spread doesn't show this error, and how it's shared among the steps is unknown.", "A random 162 steps were searched again on PET-MAD alone, about three times as hard and from another seed. In rev-vdW-DF2 its top was over 0.1 eV lower (about 14% of a typical barrier) in 24, and that much higher in 11. Only 10 of the lower ones were converged saddles that lead to the products, and those were at most 0.5 eV lower.", "As a test of the program alone, VASP made r²SCAN+rVV10 single points on the same structures for 1099 steps of smaller fragments without spin. Its barriers differed from our DFT code's by a mean 0.004 eV (0.6% of their mean size), and by at most 0.03."], "outcome": "On the lowest proposed path DFT couldn't converge this step's saddle, so the barrier is only an estimate, which may be too high or too low. The top is no stationary point: DFT relaxed it with its reacting coordinates held where PET-MAD's path was highest, and with springs on any other bond within the adsorbate that was about to part. ", "reaction_energy_eV": {"rev-vdW-DF2": 0.04, "r²SCAN+rVV10": -0.05, "optB88-vdW": 0.11, "RPBE": -0.05, "range": "0.16 eV, of values near zero (0.16 eV without RPBE)", "signs": "differ"}, "in_rev-vdW-DF2": {"apart": {"Ru(Me-amd)(CO)2*": "Ru to 1 Al and 3 Ru; N to 1 Ru (×2); C to 1 Ru (×3)", "Ru(CO)2*": "Ru to 2 Al and 2 Ru; C to 1 Al and 2 Ru (×2); O to 1 Ru", "Me-amd*": "N to 1 Ru (×2)"}, "at_the_top": {"bonds_to_the_slab_Å": {"Ru1–Al(s)": [2.32], "Ru1–Ru(s)": [2.74, 2.79], "N6–Al(s)": [1.99], "N6–Ru(s)": [2.27], "N12–Ru(s)": [2.19], "C17–Ru(s)": [2.03], "C19–Ru(s)": [1.99]}, "own_bonds_Å": {"C2–N6": 1.48, "N6–C7": 1.39, "C7–C8": 1.5, "C7–N12": 1.34, "N12–C13": 1.47, "Ru1–C17": 1.99, "C17–O18": 1.19, "Ru1–C19": 2.0, "C19–O20": 1.19}, "bader_charge_e": -1.54, "bader_charges_e": {"Ru1": -0.03, "C2": 0.28, "N6": -1.27, "C7": 0.87, "C8": 0.01, "N12": -1.09, "C13": 0.3, "C17": 0.68, "O18": -1.09, "C19": 0.68, "O20": -1.11}, "work_function_eV": {"clean": 4.91, "with_it": 4.56}, "d_band_centre_of_the_bonded_atoms_when_clean_eV": -0.83, "largest_move_of_a_slab_atom_Å": 0.27}}, "notes": ["Whatever has over nine atoms other than H is in a wider cell than the rest. Each energy is taken against its own cell's clean slab."], "run_times": ["a search for a fragment's poses with the learned potential PET-MAD (132 atoms): 1,299 s on 16 vCPUs (Intel Xeon).", "a search for a step's saddles with the learned potential PET-MAD (132 atoms): 3,126 s on 16 vCPUs (AMD EPYC).", "rev-vdW-DF2 search for a saddle and its ends in our DFT code, with the learned potential PET-MAD choosing the steps (132 atoms): 5,420 s on 16 vCPUs (AMD EPYC).", "rev-vdW-DF2 relaxation of a slab in our DFT code (112 atoms): 59 s on 16 vCPUs (Intel Xeon).", "rev-vdW-DF2 single point on a slab in our DFT code, with a search for lower electronic states, 3 runs (112 to 132 atoms): 43 to 1,091 s each on 16 vCPUs (AMD EPYC, Intel Xeon).", "r²SCAN+rVV10 single point on a slab in our DFT code, with a search for lower electronic states, 2 runs (112 to 132 atoms): 177 to 852 s each on 16 vCPUs (AMD EPYC, Intel Xeon).", "optB88-vdW single point on a slab in our DFT code, with a search for lower electronic states, 2 runs (112 to 132 atoms): 102 to 302 s each on 16 vCPUs (AMD EPYC, Intel Xeon).", "RPBE single point on a slab in our DFT code, with a search for lower electronic states, 2 runs (112 to 132 atoms): 69 to 102 s each on 16 vCPUs (AMD EPYC).", "searches for saddles and their ends with a learned potential, and not DFT (132 atoms): 38 s on one shared H100.", "rev-vdW-DF2 force constants of an adsorbate by finite differences in our DFT code, 4 runs (132 atoms): 826 to 1,063 s each on 16 vCPUs (AMD EPYC)."]}